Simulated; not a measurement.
{"formula": "Sc3ZrS4", "space_group": "P2/c", "property": "electric field gradients and quadrupole couplings", "method": {"name": "r²SCAN", "program": "dft", "known_error": "In our tests on 74 crystals, 83 quadrupole couplings of various elements lay typically 10% from the measured ones, and within 25% four times in five, though small ones can be far off."}, "notes": ["The gradients are for atoms at rest. Vzz is the tensor's principal value of largest size. A coupling is the size of eQVzz/h, for the isotope's tabulated quadrupole moment Q (Stone, IAEA, INDC(NDS)-0833, 2021). A site's number counts its element's sites in the structure's order."], "caution": "Some of these results are doubtful; see the notes after them.", "structure": {"cell": {"a": 6.405, "b": 7.379, "c": 6.364, "beta": 109.33}, "sites": [["Sc", "2e", 0, 0.1167, 0.25], ["Sc", "2e", 0, 0.6279, 0.25], ["Sc", "2f", 0.5, 0.3622, 0.25], ["Zr", "2f", 0.5, 0.892, 0.25], ["S", "4g", 0.2419, 0.1301, 0.9964], ["S", "4g", 0.252, 0.3759, 0.501]], "relaxed_in": "r²SCAN", "starting_structure": "a calculated one from the Alexandria database"}, "values": {"sites": {"Sc1": {"Vzz_1e21_V_per_m2": -0.26, "asymmetry": 0.63, "Vzz_axis": "towards a neighbouring S", "isotope": "45Sc", "quadrupole_coupling_size_MHz": 1.36, "highest_NQR_line_MHz": 0.279}, "Sc2": {"Vzz_1e21_V_per_m2": 0.32, "asymmetry": 0.25, "Vzz_axis": "towards a neighbouring S", "isotope": "45Sc", "quadrupole_coupling_size_MHz": 1.72, "highest_NQR_line_MHz": 0.367}, "Sc3": {"Vzz_1e21_V_per_m2": 0.3, "asymmetry": 0.03, "Vzz_axis": "at 81° to its shortest bond (to S)", "isotope": "45Sc", "quadrupole_coupling_size_MHz": 1.6, "highest_NQR_line_MHz": 0.342}, "Zr": {"Vzz_1e21_V_per_m2": null}, "S1": {"Vzz_1e21_V_per_m2": 0.81, "asymmetry": 0.68, "isotope": "33S", "quadrupole_coupling_size_MHz": 1.36, "highest_NQR_line_MHz": 0.728}, "S2": {"Vzz_1e21_V_per_m2": 0.74, "asymmetry": 0.77, "isotope": "33S", "quadrupole_coupling_size_MHz": 1.24, "highest_NQR_line_MHz": 0.678}}}, "ground_state": {"method": "r²SCAN", "program": "dft", "energy_above_hull_meV_per_atom": 82, "magnetic_order": "none"}, "notes_on_the_results": {"notes": ["In 10²¹ V/m², Vzz comes out as +0.46 (asymmetry 0.06) at Zr. That isn't given as a value, since it changes much with the k-points.", "At Sc1, a coarser mesh of k-points changes the gradient by 7%.", "At Sc2, a coarser mesh of k-points changes the gradient by 10%.", "At Sc3, a coarser mesh of k-points changes the gradient by 13%.", "At S1 and S2, a coarser mesh of k-points may change the gradient by up to a quarter, or by 0.04 × 10²¹ V/m² where it is small."]}, "run_times": {"this_property": ["r²SCAN single point with electric field gradients, 2 runs (16 atoms): 12 s (300 k-points) and 15 s (672 k-points) on 16 vCPUs (AMD EPYC)."]}}